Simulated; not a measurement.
{"formula": "BaAlIrO6", "space_group": "P312", "property": "refractive index and optical absorption", "method": {"name": "r²SCAN by independent particles, moved to HSE06's gap, without excitons, local fields, phonons or spin–orbit coupling", "program": "dft", "known_error": "We have no test on magnets, and in our tests on 54 other crystals with direct gaps over 1.2 eV, it missed the refractive index measured below the gap by 3% on average."}, "notes": ["Spin–orbit coupling, which is left out, may change the gap and this spectrum.", "The onsets share the error of HSE06's gap. In our one test on a magnet of a 4d or 5d metal HSE06's gap was about 2 eV wider than the measured one, and in 44 magnetic insulators of 3d metals it missed by 0.7 eV on average.", "The remaining notes are on the crystal's structure and ground state.", "The ground state's two gaps alone don't show whether spin–orbit coupling has inverted the bands.", "The magnetic orders were compared without spin–orbit coupling, which is strong on Ir, and can change which is lowest.", "r²SCAN can choose the wrong magnetic order, or give one to a crystal that really has none."], "caution": "Some of these results are doubtful; see the notes after them.", "structure": {"cell": {"a": 5.081, "c": 5.749}, "sites": [["Ba", "1a", 0, 0, 0], ["Al", "1d", "1/3", "2/3", 0.5], ["Ir", "1f", "2/3", "1/3", 0.5], ["O", "6l", -0.0004, 0.3913, 0.6861]], "relaxed_in": "r²SCAN", "starting_structure": "a calculated one from the Alexandria database"}, "values": {"refractive_index_at_long_wavelengths": 2.67, "electronic_permittivity": 7.15, "refractive_index_at_589_nm": 2.5, "refractive_index_at_589_nm_by_polarisation": {"across c": 2.52, "along c": 2.44}, "birefringence_at_long_wavelengths": 0.351, "birefringence_at_589_nm": 0.314, "abbe_number": null, "onset_of_direct_absorption_at_1_per_μm_eV": 1.28, "onset_above_band_gap_eV": 0.02, "onset_of_direct_absorption_at_10_per_μm_eV": 1.3, "direct_absorption_at_589_nm_per_μm": 5.0, "efficiency_of_an_ideal_solar_cell_0.5_μm_thick_by_direct_absorption_percent": 32.4}, "ground_state": {"method": "r²SCAN", "program": "dft", "energy_above_hull_meV_per_atom": 80, "magnetic_order": "antiferromagnetic"}, "notes_on_the_results": {"notes": ["Every transition is moved up by 1.09 eV, which makes the least direct gap 1.28 eV, as in HSE06. That is also its band gap, to within 0.02 eV.", "The transition across r²SCAN's least direct gap is weak: its Kane energy 2|p|²/m is 0.05 eV, as a mean over polarisations (0.05 across c and 0.06 along c). No transition at that point up to 3.0 eV higher has a mean Kane energy of 1 eV. But absorption is strong just above that gap, so the transition across the least direct gap doesn't describe the edge.", "The polarisations' onsets lie close together: their spread, from where one reaches 1 per μm to where all do, is 0.01 eV.", "Up to 8 eV, the mean ε₂, smoothed by 0.1 eV, has 5 peaks, of which the lowest in energy and the most prominent are 7.9 at 1.4 eV, 3.8 at 2.3 eV, 7.3 at 3.5 eV and 5.0 at 7.6 eV.", "Light of 589 nm lies above the direct gap, so the index there is the real part of a complex one, which we haven't tested and which can change fast with the wavelength. The mean index rises by 0.0749 from 656 to 486 nm, for an Abbe number of 20.3, which doesn't count, since the crystal absorbs at or near those wavelengths.", "Sunlight (AM1.5G) offers 36.9 mA/cm² above the band gap of 1.27 eV, of which a film 500 nm thick on a mirror, with no reflection at its front, absorbs 36.3. With only the radiative loss of a perfect absorber with that gap, a film's efficiency would be 32.4%. That is as uncertain as the absorption near the edge.", "The shift exceeds the gap that it corrects, so the strength of the absorption near the edge is uncertain. Where that absorption is strong, the index is uncertain too, even at long wavelengths. In a magnet one shift for all transitions is crude, and those within an ion's own shell, which colour many such crystals, are missing. Its magnetic order, with its orbitals, has less symmetry than the given structure, and so adds to any difference between polarisations. Domains, or warmth, would average that part out. If p, d or f levels of Ir form a band edge, spin–orbit coupling mixes them, which can brighten a weak or forbidden transition, though not one that parity forbids.", "The order of its spins splits polarisations that the given structure makes alike, so the spread of the onsets is unsure, and the birefringence may owe something to that order.", "HSE06 can hold up moments and open a false gap in a compound of a 4d or 5d metal that is really a metal, as many ruthenates and molybdates are.", "The remaining notes are on the crystal's structure and ground state.", "In its magnetic order, a distortion strains the crystal by up to 2.3% and shifts atoms by up to 0.05 Å, which is averaged out in the structure that is given.", "Without a U, the gap in r²SCAN of a compound with moments on an open d shell can be several times too narrow."]}, "run_times": {"this_property": ["HSE06 single point with band energies (18 atoms, 36 k-points, bands at 6 k-points, spin-polarised): 87 s on 16 vCPUs (Intel Xeon).", "r²SCAN single point with independent-particle optics (18 atoms, 500 k-points, 141 bands, k·p interpolation between the k-points, spin-polarised): 81 s on 16 vCPUs (AMD EPYC).", "r²SCAN single point with independent-particle optics (18 atoms, 500 k-points, 1 k-point for the optics, 42 empty bands, spin-polarised): 2.8 min on 16 vCPUs (Intel Xeon).", "Together these used 89 vCPU-minutes."]}}